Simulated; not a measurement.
{"formula": "BaCa(CO3)2", "space_group": "P2_1/m", "property": "Pockels effect", "method": {"name": "the symmetry of the structure as r²SCAN relaxed it, within 0.03 Å", "program": "dft", "known_error": "It is exact for that structure, but the relaxation can lose a weak distortion, and can't find one that the starting structure's symmetry forbids."}, "notes": ["The remaining notes are on the crystal's structure and ground state.", "The gap in r²SCAN is typically 20 to 30% too narrow, by our tests."], "structure": {"cell": {"a": 6.541, "b": 5.249, "c": 8.093, "beta": 106.22}, "sites": [["Ba", "2e", 0.2102, 0.25, 0.3518], ["Ca", "2e", 0.3038, 0.25, 0.8767], ["C", "2e", 0.7478, 0.25, 0.399], ["C", "2e", 0.7531, 0.25, 0.8854], ["O", "2e", 0.6402, 0.25, 0.5086], ["O", "2e", 0.9374, 0.25, 0.8638], ["O", "4f", 0.1923, 0.5382, 0.6538], ["O", "4f", 0.3475, 0.5394, 0.1063]], "relaxed_in": "r²SCAN", "starting_structure": "a calculated one from the Materials Project"}, "values": {"largest_r_pm_per_V": 0.0, "largest_n3r_pm_per_V": 0.0, "largest_n3r_over_the_permittivity_along_the_field_pm_per_V": 0.0}, "ground_state": {"method": "r²SCAN", "program": "dft", "energy_above_hull_meV_per_atom": 0, "magnetic_order": "none"}, "notes_on_the_results": {"notes": ["It is zero, since the crystal has an inversion centre.", "The remaining notes are on the crystal's structure and ground state.", "The crystal's relaxation began in space group P2_1 with 20 atoms in the primitive cell, and ended within 0.03 Å of the higher symmetry of space group P2_1/m."]}}